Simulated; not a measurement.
{"formula": "CaAl2Si3O10", "space_group": "Cc", "property": "orbital make-up of the electronic states", "method": {"name": "r²SCAN, with Löwdin's projections of the states", "program": "our DFT code", "known_error": "In our tests on 61 crystals, our DFT code and VASP agreed within 0.05 eV on a centre and 1 point on a share nine times in ten, but another choice of orbitals often changes a share by 10 to 60% of itself, and typically moves a centre by 0.1 eV, or by 0.3 for an early metal's d and 0.7 for a metal's p."}, "notes": ["Our DFT code projects the states on free atoms' orbitals, made orthogonal by Löwdin's method, and our own script averages over energy, so counts and shares are approximate.", "A shell's centre is the mean energy of the middle 80% of its filled states, over all its element's atoms, and its marks are the means around their 10% and 90% points. Its count includes its share of the bonds, so a formally empty shell has one too.", "What a shell has below the lowest energy that is counted, as in the 2s bands of N, O and F, is left out, so its count can be short.", "Energies are from the valence-band top, and states are counted down to −12 eV. A shell may have gaps between its marks, so its centre is a mean and needn't be a level. Weight in a distant band can pull a mark far out, and the centre too.", "The shares of the highest filled and the lowest empty state are means over any states that are degenerate with them. Those within 0.3 eV can differ, since a flatter band nearby can outweigh that state.", "The empty d shell of Ca is projected on for the shares, and not for the counts.", "The d shell of Ca is wide enough to take in part of the neighbours' states, so its weight in the filled states can be too high.", "The remaining notes are on the crystal's structure and ground state.", "The gap in r²SCAN is typically 20 to 30% too narrow, by our tests."], "caution": "Some of these results are doubtful; see the notes after them.", "structure": {"cell": {"a": 6.537, "b": 16.21, "c": 8.981, "beta": 106.39}, "sites": [["Ca", "4a", 0, 0.1147, 0], ["Al", "4a", 0.0192, 0.4001, 0.3693], ["Al", "4a", 0.371, 0.151, 0.4375], ["Si", "4a", 0.0735, 0.1129, 0.6615], ["Si", "4a", 0.191, 0.4884, 0.1134], ["Si", "4a", 0.1971, 0.2657, 0.1932], ["O", "4a", 0.028, 0.4359, 0.981], ["O", "4a", 0.0323, 0.2621, 0.0202], ["O", "4a", 0.1007, 0.3037, 0.3236], ["O", "4a", 0.1616, 0.4146, 0.5656], ["O", "4a", 0.1775, 0.1408, 0.5326], ["O", "4a", 0.1761, 0.463, 0.2827], ["O", "4a", 0.2411, 0.0949, 0.8323], ["O", "4a", 0.2567, 0.1691, 0.2361], ["O", "4a", 0.4097, 0.3203, 0.1995], ["O", "4a", 0.4429, 0.4744, 0.1106]], "relaxed_in": "r²SCAN", "starting_structure": "a calculated one from the Open Quantum Materials Database"}, "values": {"filled_shells": {"Al 3p": {"electrons_per_atom": 0.7, "centre_eV": -3.63, "lower_mark_eV": -5.4, "upper_mark_eV": -1.5}, "Si 3p": {"electrons_per_atom": 0.9, "centre_eV": -4.3, "lower_mark_eV": -6.4, "upper_mark_eV": -1.9}, "O 2p": {"electrons_per_atom": 5.2, "centre_eV": -2.61, "lower_mark_eV": -5.8, "upper_mark_eV": -0.6}}, "shares_within_0.3_eV_of_the_valence_band_top_percent": {"O 2p": 97, "Si 3p": 1, "the rest": 1}, "shares_within_0.3_eV_of_the_conduction_band_bottom_percent": {"Al 3p": 4, "Ca 3d": 3, "O 2p": 3, "Si 3p": 2, "the rest": 88}, "shares_of_the_highest_filled_state_percent": {"O 2p": 97, "Si 3p": 1, "the rest": 1}, "shares_of_the_lowest_empty_state_percent": {"Ca 3d": 3, "Al 3p": 2, "O 2p": 1, "Si 3p": 1, "the rest": 93}}, "ground_state": {"method": "r²SCAN", "program": "our DFT code", "energy_above_hull_meV_per_atom": 83, "magnetic_order": "none"}, "notes_on_the_results": {"notes": ["The rest of the states lies in shells that aren't named, such as most elements' outer s, or in no orbital, as between the atoms. At the conduction-band bottom it is so large that the named shells are a poor description. Most metals' empty p shells aren't projected on, so their neighbours' counts and shares take in part of that weight."]}, "run_times": {"this_property": ["Our DFT code, r²SCAN single point with density of states, 2 runs (32 atoms, 75 k-points, 700-point k-mesh for the density of states): 1.8 to 2.6 min each on 16 vCPUs (AMD EPYC).", "Of these, the runs added for the analysis of the shells (methods run: r²SCAN) used 42 vCPU-minutes.", "Of these, the runs added for the analysis of the band edges (methods run: r²SCAN) used 28 vCPU-minutes.", "A calculation may also rest on runs that weren't added for it."]}}